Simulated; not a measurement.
{"material": "amorphous In₅₈Sn₃₃Ga₉ oxide", "family": "amorphous oxide semiconductors", "design": {"base": "In", "second": "Ga", "second_percent": 9, "third": "Sn", "third_percent": 33, "fourth": null, "fourth_percent": 0}, "nominal_atomic_percent": {"Ga": 3.38, "In": 21.76, "O": 62.48, "Sn": 12.38}, "method": "One cell of this glass, which learned potentials quenched from the melt and DFT then relaxed. One cell's values scatter about the glass's. Springs kept the hot anions from pairing. So fast a quench leaves more disorder than a real glass has, and the composition may really crystallise or unmix. VASP then calculated the cells in r²SCAN+rVV10 at one k-point, without spin. A cell counts as relaxed if no force is over 0.15 eV/Å. A learned potential proposes how the ions follow a strain or a field, and directions in which it slides are pinned. That can leave one cell's modulus a fifth too high. The moduli are Voigt's averages, an upper bound. Neighbours are counted within 1.32 times the cation's usual distance to its three nearest anions, and their means are over the cations. The mean bond length averages each kind of bond's median. The formation energy is from the elements' crystals and molecules, whose runs had their own cutoff and k-meshes, with no correction. The electrons' responses are plain r²SCAN's. The spectrum is of independent electrons on a finer mesh, with the empty bands raised by HSE06's shift. Tauc's line is fitted where α is 30,000 to 200,000 per cm, and no gap is given where it ends well below the cells' lowest transitions. The index is at 633 nm, from ε∞ in a finite field, with that spectrum's dispersion.", "check_against_measurements": {"summary": "Against measurements on dense films and bulk glasses of oxides and oxynitrides, this method's mean error, and its root-mean-square error in a change, were: density 1% low and 5% (45 cases); Young's modulus 18% low and 21% (29 cases); index 1% high and 3% (34 cases); dielectric constant κ 3% low and 37% (76 cases); Tauc gap 13% low and 23% (31 cases, and 1 with no value). Over amorphous materials of all sorts, they were 1% high and 2% for 50 bond lengths, and 1% high and 13% for 53 coordination numbers. No formation energy or thermal conductivity was compared.", "properties": {"density": {"bar": "met", "least_change_taken_as_resolved": "12%"}, "Young's modulus": {"bar": "missed, with an error in a change of 21% (23% among films), against a bar of 11% and 64% for predicting no change", "least_change_taken_as_resolved": "26%"}, "refractive index": {"bar": "missed, with an error in a change of 4.1% among films, against a bar of 3.5% and 19% for predicting no change", "least_change_taken_as_resolved": "7%"}, "dielectric constant κ": {"bar": "missed, with an error in a change of 37% (45% among films), against a bar of 15% and 90% for predicting no change", "least_change_taken_as_resolved": "57%"}, "mean bond length": {"bar": "missed, with an error in a change of 2.7% among films, against a bar of 2% and 22% for predicting no change", "least_change_taken_as_resolved": "4%"}, "mean coordination number": {"bar": "missed, with an error in a change of 13% (15% among films), against a bar of 10% and 69% for predicting no change", "least_change_taken_as_resolved": "17%"}}}, "atoms_in_the_cell": {"Ga": 3, "In": 23, "O": 65, "Sn": 13}, "density_g_per_cm3": 6.663, "youngs_modulus_gpa": 123.067, "mean_coordination": 5.718, "mean_bond_length_angstrom": 2.123, "formation_energy_ev_per_atom": -1.779, "bulk_modulus_gpa": 124.245, "shear_modulus_gpa": 46.095, "failures": [], "structure_from_the_learned_potential": {"cubic_cell_side_angstrom": 11.079, "positions_angstrom": {"Ga": [[5.538, 6.833, 3.696], [7.096, 5.165, 8.695], [1.431, 2.79, 10.349]], "In": [[0.974, 5.575, 0.966], [2.116, 8.314, 2.959], [9.355, 3.959, 0.473], [5.969, 4.165, 5.458], [9.977, 7.491, 8.87], [1.308, 5.399, 8.156], [10.155, 8.272, 1.338], [6.952, 9.206, 8.988], [2.895, 5.654, 4.697], [6.171, 4.287, 2.12], [7.044, 10.888, 1.041], [8.829, 5.67, 3.076], [8.328, 9.406, 3.747], [2.352, 9.771, 6.75], [5.085, 0.802, 7.273], [10.818, 2.036, 7.046], [0.217, 10.774, 4.119], [5.399, 1.176, 3.589], [2.695, 0.581, 1.4], [3.411, 3.557, 1.897], [0.229, 3.227, 3.816], [8.63, 1.908, 3.974], [1.997, 8.125, 10.286]], "O": [[9.24, 0.137, 5.009], [5.671, 2.088, 8.85], [1.129, 7.842, 1.129], [0.935, 1.461, 0.616], [7.783, 5.151, 1.114], [7.162, 0.143, 10.089], [10.778, 10.199, 10.703], [3.923, 8.502, 6.481], [3.293, 1.61, 3.404], [4.763, 10.984, 1.22], [10.847, 4.056, 7.665], [4.6, 2.598, 6.078], [6.206, 7.815, 7.489], [9.604, 6.004, 4.945], [7.926, 3.807, 9.743], [1.704, 10.319, 2.64], [5.037, 6.039, 5.587], [0.788, 1.728, 8.958], [6.865, 5.439, 3.803], [2.53, 10.516, 10.544], [9.13, 8.738, 5.738], [6.423, 9.024, 0.035], [0.169, 4.069, 10.748], [3.752, 8.253, 0.392], [0.879, 1.432, 5.181], [5.198, 4.434, 0.001], [2.679, 6.024, 6.789], [2.989, 5.479, 0.831], [8.936, 1.851, 0.16], [4.997, 10.941, 5.307], [7.177, 0.129, 3.083], [2.925, 0.679, 6.966], [9.375, 3.601, 2.724], [9.81, 3.137, 5.41], [10.951, 6.783, 7.054], [1.402, 3.927, 2.318], [1.142, 6.719, 4.038], [8.973, 9.283, 8.521], [6.397, 6.607, 9.991], [7.491, 4.264, 6.898], [3.77, 7.372, 3.668], [0.633, 6.62, 9.761], [1.89, 3.82, 5.148], [10.426, 8.828, 3.432], [1.159, 9.212, 5.223], [4.364, 4.546, 3.479], [4.933, 10.118, 8.76], [9.028, 10.188, 1.57], [2.504, 3.863, 9.06], [5.419, 2.431, 1.844], [8.853, 1.322, 7.825], [8.652, 6.057, 8.214], [8.218, 7.713, 2.361], [10.191, 6.034, 1.559], [6.45, 8.419, 4.292], [5.663, 6.621, 1.676], [1.463, 9.123, 8.52], [10.432, 1.205, 2.883], [11.033, 10.944, 7.326], [3.194, 2.429, 0.01], [3.553, 6.885, 9.281], [5.247, 4.89, 8.268], [9.007, 7.74, 10.738], [6.763, 2.621, 4.299], [6.958, 10.462, 7.025]], "Sn": [[5.745, 9.157, 5.965], [10.829, 7.653, 5.211], [0.836, 10.878, 9.258], [4.53, 6.38, 11.026], [9.373, 4.946, 6.636], [4.45, 6.682, 7.457], [4.38, 3.462, 9.575], [7.364, 7.147, 0.611], [10.276, 0.572, 0.957], [7.766, 1.878, 9.407], [4.496, 9.917, 10.664], [9.063, 10.454, 6.904], [2.807, 2.053, 5.367]]}}, "structure_relaxed_by_dft": {"cubic_cell_side_angstrom": 11.063, "positions_angstrom": {"Ga": [[5.549, 6.835, 3.682], [7.088, 5.176, 8.689], [1.424, 2.785, 10.329]], "In": [[0.963, 5.574, 0.96], [2.128, 8.302, 2.942], [9.329, 3.959, 0.462], [5.957, 4.158, 5.464], [9.979, 7.499, 8.842], [1.296, 5.386, 8.143], [10.144, 8.277, 1.317], [6.943, 9.173, 8.983], [2.898, 5.645, 4.693], [6.193, 4.246, 2.142], [7.02, 10.884, 1.043], [8.825, 5.666, 3.074], [8.318, 9.401, 3.744], [2.343, 9.764, 6.741], [5.073, 0.799, 7.268], [10.802, 2.025, 7.028], [0.222, 10.76, 4.109], [5.382, 1.157, 3.571], [2.691, 0.586, 1.394], [3.407, 3.552, 1.892], [0.224, 3.224, 3.801], [8.602, 1.903, 3.969], [1.996, 8.1, 10.271]], "O": [[9.226, 0.139, 5.0], [5.668, 2.084, 8.848], [1.128, 7.834, 1.125], [0.926, 1.459, 0.613], [7.765, 5.154, 1.106], [7.165, 0.139, 10.073], [10.768, 10.172, 10.701], [3.908, 8.489, 6.484], [3.28, 1.624, 3.393], [4.753, 10.952, 1.243], [10.821, 4.04, 7.656], [4.587, 2.604, 6.096], [6.208, 7.802, 7.474], [9.606, 5.991, 4.941], [7.914, 3.807, 9.732], [1.72, 10.309, 2.639], [5.04, 6.037, 5.58], [0.782, 1.717, 8.937], [6.867, 5.428, 3.81], [2.529, 10.507, 10.522], [9.122, 8.72, 5.731], [6.409, 9.012, 0.049], [0.161, 4.068, 10.729], [3.74, 8.235, 0.425], [0.886, 1.42, 5.177], [5.194, 4.422, 0.015], [2.684, 5.991, 6.786], [2.976, 5.459, 0.81], [8.938, 1.853, 0.133], [4.952, 10.918, 5.282], [7.174, 0.134, 3.089], [2.919, 0.687, 6.979], [9.338, 3.588, 2.706], [9.789, 3.13, 5.393], [10.966, 6.793, 7.043], [1.399, 3.933, 2.313], [1.15, 6.709, 4.024], [8.96, 9.284, 8.512], [6.388, 6.61, 9.975], [7.48, 4.238, 6.898], [3.772, 7.37, 3.669], [0.625, 6.6, 9.758], [1.88, 3.816, 5.147], [10.413, 8.824, 3.42], [1.159, 9.199, 5.212], [4.364, 4.524, 3.471], [4.925, 10.106, 8.758], [9.003, 10.183, 1.561], [2.499, 3.854, 9.041], [5.444, 2.393, 1.819], [8.837, 1.327, 7.802], [8.646, 6.065, 8.187], [8.203, 7.712, 2.365], [10.173, 6.043, 1.556], [6.445, 8.425, 4.283], [5.659, 6.617, 1.683], [1.449, 9.093, 8.508], [10.423, 1.213, 2.881], [11.01, 10.915, 7.311], [3.197, 2.416, 0.015], [3.567, 6.9, 9.276], [5.237, 4.884, 8.262], [8.993, 7.727, 10.708], [6.731, 2.613, 4.298], [6.938, 10.462, 7.004]], "Sn": [[5.725, 9.143, 5.958], [10.825, 7.643, 5.198], [0.828, 10.852, 9.241], [4.528, 6.37, 11.026], [9.352, 4.928, 6.622], [4.445, 6.674, 7.448], [4.376, 3.459, 9.565], [7.357, 7.143, 0.616], [10.255, 0.577, 0.957], [7.756, 1.877, 9.384], [4.485, 9.888, 10.662], [9.04, 10.44, 6.886], [2.805, 2.054, 5.364]]}}, "run_times": ["melt and quench on the learned potential PET-MAD-S 1.6 (with VASP's single points, to correct its pressure), 6 runs (96 to 104 atoms): 2,476 to 6,071 s each on 16 vCPUs (AMD EPYC, Intel Xeon).", "r²SCAN+rVV10 relaxation in VASP, 6 runs (96 to 104 atoms): 1,772 to 8,524 s each on 16 vCPUs (AMD EPYC, Intel Xeon).", "r²SCAN response to a field in VASP, 4 runs (96 to 101 atoms): 1,640 to 2,693 s each on 16 vCPUs (AMD EPYC, Intel Xeon).", "r²SCAN+rVV10 force constants in VASP, 4 runs (96 to 101 atoms): 1,190 to 1,530 s each on 16 vCPUs (AMD EPYC, Intel Xeon).", "r²SCAN+rVV10 elastic constants in VASP, 6 runs (96 to 104 atoms): 2,059 to 4,566 s each on 16 vCPUs (AMD EPYC, Intel Xeon).", "HSE06 levels in VASP, 4 runs (96 to 101 atoms): 224 to 324 s each on 16 vCPUs (AMD EPYC, Intel Xeon).", "r²SCAN optical spectrum in VASP, 4 runs (96 to 101 atoms): 1,308 to 2,853 s each on 16 vCPUs (AMD EPYC, Intel Xeon)."]}